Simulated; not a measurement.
{"formula": "FrNiGaF6", "space_group": "Imma", "property": "electric field gradients and quadrupole couplings", "method": {"name": "r²SCAN+U (U = 2.4 eV on Ni)", "program": "our DFT code", "known_error": "In our tests on 74 crystals, none a known magnet or with a U, 83 quadrupole couplings lay typically 10% from the measured ones, but small ones can be far off, and in four salts with nearly degenerate d orbitals Fe's Mössbauer splittings were mostly 1.6 to 3 times too large."}, "notes": ["The gradients are for atoms at rest. Vzz is the tensor's principal value of largest size. A coupling is the size of eQVzz/h, for the isotope's tabulated quadrupole moment Q (Stone, IAEA, INDC(NDS)-0833, 2021). A site's number counts its element's sites in the structure's order.", "The gradient at Ni is less sure than the known error says. In our repeats of gradients over 0.3 × 10²¹ V/m² that passed our other checks, our DFT code's and VASP's sizes differed by over a quarter at 17 of 48 sites of Ni and 12 of 44 of Ir, against 4% of all others.", "We haven't compared a gradient at Fr with measurement, so the known error doesn't cover it.", "The gradients are those of the magnetic state, whose order, uneven filling of the orbitals or slight distortion can give a site a gradient or an asymmetry that the structure's symmetry forbids. Where it makes a site's atoms differ, the largest is given. An NQR line leaves out the hyperfine field of that order, which would split it.", "The values leave out spin–orbit coupling.", "The remaining notes are on the crystal's structure and ground state.", "Nearly all the compounds of Fr from which the hull is built are copies of like elements' compounds, so a missing competing phase is likelier than usual.", "In our tests on five chlorides and bromides, the gap in r²SCAN with a U was up to 1.5 eV too narrow. We have tested no fluoride, whose gap may be several eV too narrow.", "r²SCAN+U can choose the wrong magnetic order, or give one to a crystal that really has none."], "values": {"sites": {"Fr": {"Vzz_1e21_V_per_m2": 2.27, "asymmetry": 0.12}, "Ni": {"Vzz_1e21_V_per_m2": -3.91, "asymmetry": 0.04, "isotope": "61Ni", "quadrupole_coupling_size_MHz": 15.3, "highest_NQR_line_MHz": 7.66}, "Ga": {"Vzz_1e21_V_per_m2": 4.57, "asymmetry": 0.01, "Vzz_axis": "towards a neighbouring F", "isotope": "69Ga", "quadrupole_coupling_size_MHz": 18.9, "highest_NQR_line_MHz": 9.45}, "F1": {"Vzz_1e21_V_per_m2": 9.12, "asymmetry": 0.37}, "F2": {"Vzz_1e21_V_per_m2": 11.7, "asymmetry": 0.26}, "F3": {"Vzz_1e21_V_per_m2": 10.9, "asymmetry": 0.31}}}, "structure": {"cell": {"a": 7.288, "b": 7.301, "c": 10.297}, "sites": [["Fr", "4e", 0, 0.25, 0.6225], ["Ni", "4c", 0.25, 0.25, 0.25], ["Ga", "4a", 0, 0, 0], ["F", "4e", 0, 0.25, 0.3239], ["F", "4e", 0, 0.25, 0.9399], ["F", "16j", 0.1839, 0.05, 0.1221]], "relaxed_in": "r²SCAN+U (U = 2.4 eV on Ni)", "starting_structure": "a guess, made by putting other elements into another crystal's structure, with its cell estimated from like compounds, by learned potentials and a fit to DFT's volumes"}, "ground_state": {"method": "r²SCAN+U", "program": "our DFT code", "energy_above_hull_meV_per_atom": 0, "magnetic_order": "antiferromagnetic"}, "notes_on_the_results": {"notes": ["Among the atoms of Ga, Vzz lies along 2 different directions.", "By Löwdin's projections, Ga's p orbital along the axis of Vzz holds 0.37 electrons, and the two across it 0.38 each on average. These counts move charge from anions to cations, so they compare only between sites with like neighbours, and to about 0.03 electron. In our tests an imbalance of under 0.2 electron followed the gradient poorly."]}, "run_times": {"this_property": ["Our DFT code, r²SCAN+U single point with electric field gradients (18 atoms, 5×5×5 k-mesh, spin-polarised): 38 s on 16 vCPUs (Intel Xeon).", "Our DFT code, r²SCAN+U single point (18 atoms, 5×5×5 k-mesh, spin-polarised): 50 s on 16 vCPUs (Intel Xeon).", "Together these used 23 vCPU-minutes."]}}